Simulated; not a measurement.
{"material": "amorphous Ge₁₃Se₆₂Te₂₅", "nominal_atomic_percent": {"Ge": 13.0, "Se": 62.0, "Te": 25.0}, "how_its_cells_were_made": "A learned potential (a NEP) cooled 6 melts of about 100 atoms (starting temperature 1200 K) at 0.7 K/ps, under 0.3 GPa, and another, PET-MAD, annealed them. VASP, in r²SCAN+rVV10 without spin, then relaxed each glass's atoms and volume at 0 K. The melts were cooled under a load, which was chosen to bring six trial glasses near their measured densities. So fast a quench leaves more disorder than a real glass has, and the composition may really crystallise or unmix.", "cell": "Number 3 of 6. One cell's values scatter about the glass's.", "atoms_in_the_cell": {"Ge": 13, "Se": 62, "Te": 25}, "structure": {"method": "A learned potential's quench, last relaxed in r²SCAN+rVV10 by our DFT code.", "cubic_cell_side_angstrom": 14.724, "positions_angstrom": {"Ge": [[7.42, 6.93, 6.0], [13.02, 0.57, 10.14], [3.42, 0.11, 14.26], [12.57, 12.94, 5.62], [5.87, 12.32, 12.76], [1.42, 1.96, 9.68], [13.16, 3.71, 11.83], [10.9, 0.52, 7.91], [10.24, 7.79, 3.88], [0.84, 11.72, 6.93], [14.04, 14.5, 2.6], [8.24, 10.66, 2.86], [7.82, 11.62, 10.43]], "Se": [[1.19, 4.03, 14.0], [11.31, 7.12, 1.86], [2.04, 11.07, 13.04], [14.55, 13.85, 6.53], [3.74, 2.19, 10.29], [13.63, 4.67, 13.97], [7.94, 12.99, 2.93], [10.26, 10.17, 4.02], [12.48, 1.49, 12.28], [2.21, 8.45, 7.59], [4.34, 7.51, 10.64], [3.35, 5.36, 1.84], [6.96, 1.79, 13.17], [6.15, 14.31, 8.96], [3.18, 7.37, 14.13], [7.47, 9.1, 6.99], [5.16, 6.06, 5.99], [3.85, 2.44, 14.58], [13.8, 6.73, 8.33], [8.51, 6.01, 14.29], [0.73, 0.84, 4.19], [9.18, 2.48, 12.76], [9.88, 1.08, 1.69], [3.94, 9.97, 7.8], [6.29, 9.78, 3.94], [7.38, 5.18, 11.27], [12.71, 2.02, 8.31], [4.31, 1.35, 2.69], [13.56, 7.93, 12.1], [6.36, 5.33, 0.19], [11.48, 7.21, 5.83], [7.74, 12.72, 8.32], [9.02, 2.0, 7.88], [10.72, 14.4, 5.72], [4.62, 7.24, 2.54], [1.28, 10.48, 4.94], [13.21, 8.43, 2.36], [9.5, 9.96, 10.04], [12.16, 10.76, 6.59], [8.35, 5.22, 7.25], [8.06, 6.89, 3.68], [4.27, 14.01, 12.19], [0.33, 11.12, 11.39], [4.43, 13.64, 1.27], [5.69, 10.76, 10.98], [4.23, 0.68, 4.99], [1.01, 0.03, 14.03], [11.39, 13.64, 9.61], [8.8, 9.89, 0.65], [0.58, 14.58, 10.36], [13.85, 10.69, 8.22], [5.47, 11.22, 0.12], [7.97, 8.39, 9.23], [12.71, 12.66, 3.26], [1.75, 2.11, 7.36], [11.24, 4.8, 10.9], [13.09, 1.76, 1.6], [0.18, 3.96, 10.25], [6.76, 9.23, 14.43], [8.15, 13.01, 12.34], [0.38, 13.19, 0.91], [2.33, 5.66, 12.68]], "Te": [[5.8, 5.75, 9.36], [0.38, 6.73, 2.41], [3.45, 3.62, 3.78], [5.17, 11.99, 4.71], [9.41, 13.44, 0.87], [12.11, 7.1, 10.03], [6.59, 1.22, 6.02], [5.55, 3.95, 12.77], [0.67, 6.11, 5.05], [2.78, 12.11, 8.61], [12.91, 11.88, 12.42], [3.68, 7.79, 4.87], [10.9, 4.76, 6.1], [11.66, 3.16, 3.54], [1.98, 7.19, 9.87], [11.97, 9.35, 13.35], [7.27, 1.59, 2.05], [13.72, 3.81, 5.23], [7.62, 1.45, 9.94], [0.86, 2.81, 2.48], [7.38, 3.16, 4.26], [2.76, 12.01, 3.42], [9.88, 3.89, 0.06], [3.75, 3.73, 8.21], [1.44, 9.14, 14.59]]}}, "density": {"method": "The volume that VASP's r²SCAN+rVV10 gave after the learned potential's quench.", "known_error": "It was about 4% under the measured density in 32 chalcogenide glasses and films.", "g_per_cm3": 4.7}, "thermal_conductivity": {"method": "Calculated by the harmonic theory of Allen and Feldman, in r²SCAN+rVV10 without spin, by our plane-wave PAW DFT code. That relaxed the cell's atoms again at its volume, to 0.003 eV/Å, and found its force constants by perturbation theory, at 300 eV and Γ. They were interpolated to 4×4×4 wavevectors, with the long-ranged forces of the Born charges. A mode's diffusivity sums its couplings to the others by the heat flux, and we gave that sum's delta function a Gaussian's standard deviation of 0.33 meV, which is four spacings of the lower half of the modes. The modes have Bose–Einstein statistics, and the structure is frozen at every temperature. Anharmonicity, the long free paths of sound waves, any electrons' heat and a film's interfaces are left out.", "known_error": "It usually reads low, and it failed its check on changes. For about 35 chalcogenide glasses and films at room temperature, it gave a median of about 0.75 of the measured value, and 0.6 to 1.15 for eight in ten. Most bulk selenides read about 0.7, as did Ge₂Sb₂Te₅, the best-measured film, while one laboratory's films and two Te-rich glasses mostly read high. It followed the changes among bulk Ge–Ga–Se glasses, but among like tellurides it did worse than assuming none. Other temperatures are unchecked, and many such glasses soften or crystallise below 600 K.", "cautions": ["Some of these results are doubtful; see the notes after them."], "at_300_k_w_per_m_k": 0.126, "along_x_y_and_z_at_300_k_w_per_m_k": [0.123, 0.128, 0.125], "by_temperature_w_per_m_k": {"100 K": 0.117, "150 K": 0.122, "200 K": 0.124, "250 K": 0.125, "300 K": 0.126, "400 K": 0.126, "500 K": 0.126, "600 K": 0.127}, "notes_on_the_results": {"cautions": ["In this cell, some interpolated modes away from Γ are imaginary, and are left out."]}}, "dielectric_response": {"method": "Perturbation theory in r²SCAN+rVV10 by our DFT code, on one shifted k-point, with the ions' part from the harmonic modes at Γ. One soft mode can dominate that part in a cell.", "known_error": "These weren't checked against measurements, and defect levels in a quenched cell's gap can inflate them. In 99 chalcogenide cells the electronic constant was a median 6% above that of a method in VASP, and the static one 9%. In this cell, the program warned that the k-points may be too few for this response.", "electronic_dielectric_constant": 9.91, "static_dielectric_constant": 19.8, "mean_born_charges_e": {"Ge": 2.52, "Se": -0.91, "Te": 0.94}}, "run_times": ["r²SCAN+rVV10 relaxation, perturbation theory with a field and Allen–Feldman sums in our DFT code (100 atoms): 1,462 s on 16 vCPUs (AMD EPYC)."]}